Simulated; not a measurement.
{"fragment": "NH", "formula": "HN", "face": "PtSi(011)", "about": "Part of a network of reactions for the thermal atomic layer deposition of PtSi on itself. The slab was cut from the crystal at rev-vdW-DF2's lattice (a = 5.657, b = 3.626, c = 5.967 Å), and is 8.2 Å thick, with its lowest 50% of atoms held and Si outermost. In rev-vdW-DF2 it had the lowest surface energy of 37 endings of 9 low-index faces that aren't polar, each in its smallest cell, at chemical potentials midway between those of the film's equilibria with its two neighbouring solids. In rev-vdW-DF2's tests of this slab with Cl, CO and an adatom, a finer k-mesh than the energies' moved an energy of adsorption by up to 0.02 eV (1.4%), and more held layers by 0.11 eV (9.7%), where the percentages are of those energies' mean size.", "method": "Plane-wave PAW DFT. rev-vdW-DF2 made the structures and vibrations, from starts that learned potentials proposed, and r²SCAN+rVV10, optB88-vdW and RPBE are single points on those structures. optB88-vdW is close kin to rev-vdW-DF2, so their agreement shows little, and RPBE has no dispersion, so it binds large fragments too weakly. A star marks what is adsorbed. Each fragment is alone in its cell on a clean face, where a film that grows is crowded and rough. Energies are electronic, with no zero-point energy unless they say so. The slab is Pt48Si48, with its lowest 48 atoms held, in a cell of 1.58 nm² by 22.5 Å, with a dipole correction. Its k-mesh is 2×2 shifted for structures and 2×2 shifted for energies, which are extrapolated from a Gaussian smearing of 0.2 eV. Each energy had a search for lower electronic states. rev-vdW-DF2's also tested for a magnet, and the other methods have spin only where it found one. Free molecules and solids were relaxed in rev-vdW-DF2 too, in cells and meshes of their own, and each method has one cutoff for them and the slab. Atoms count as bonded within 1.22 times the sum of their covalent radii plus 0.1 Å, and hollows of different stacking aren't told apart. Wavenumbers are with the slab held still, so by the reduced mass the stretch of a bond to one of its atoms is too low, by up to about half where that atom is much the lighter.", "search": "The learned potential PET-MAD relaxed 32 starts, which were made by docking it at random sites. It then tried 16 changes to the lowest. Another learned potential relaxed 48 more starts. DFT relaxed 3 of the proposed structures.", "known_errors": ["Against 9 binding energies of H, O and small molecules on Ru, Rh and Ir, derived from measurements, the mean absolute error was 0.33 eV (29% of the mean size) in rev-vdW-DF2, 0.49 (43%) in r²SCAN+rVV10, 0.33 (29%) in optB88-vdW and 0.29 (25%) in RPBE. In rev-vdW-DF2, all of them were too strong. RPBE's error is mostly that of NH₃ and two alkanes, which it binds too weakly or not at all. In rev-vdW-DF2, 7 differences between them of over 0.2 eV (0.61 on average) were 25% off, and 100% had the right sign. So rev-vdW-DF2 missed our pass mark (0.2 eV and 25%, with differences under 50% off and 85% right in sign). Trends between faces are barely tested. No measured case had a halogen, a precursor or a large ligand, or was on Mo or a compound.", "A random 75 early fragments were searched again, about three times as hard and from another seed. In rev-vdW-DF2 that found a state over 0.1 eV lower (3% of a mean formation energy) in 6 of them, by at most 0.8 eV. The larger ones among them had had about 50 to 65 starts on PET-MAD, where later ones have 112."], "formation_energy_eV": {"reaction": "NH3(g) → NH* + H2(g)", "rev-vdW-DF2": 0.24, "r²SCAN+rVV10": 0.17, "optB88-vdW": 0.13, "RPBE": 0.57, "range": "0.44 eV, 159% of their mean size (0.11 eV without RPBE)", "signs": "agree"}, "in_rev-vdW-DF2": {"bonded": "N to 2 Si", "bonds_to_the_slab_Å": {"N1–Si(s)": [1.74, 1.8]}, "own_bonds_Å": {"N1–H2": 1.02}, "bader_charge_e": -1.42, "bader_charges_e": {"N1": -1.82, "H2": 0.4}, "work_function_eV": {"clean": 5.07, "with_it": 4.78}, "largest_move_of_a_slab_atom_Å": 1.4, "wavenumbers_cm-1": "178 343 495 652 955 3463", "poses_and_their_eV_above_it_on_the_structures_mesh": [["N to 2 Si", 0.0], ["N to 2 Si", 0.02], ["N to 1 Si", 0.39]], "structure_Å": "N1 0.00 0.00 1.41; H2 -0.24 -0.27 2.36; Si(s) 0.61 1.57 0.78; Si(s) -0.53 -0.67 -0.11"}, "notes_on_the_results": {"doubts": ["It moves an atom of the slab by 1.4 Å, so it doesn't simply lie on the face as that was cut."]}, "run_times": ["a search for a fragment's poses with the learned potential PET-MAD (98 atoms): 231 s on 16 vCPUs (Intel Xeon).", "relaxations with a learned potential, and not DFT (98 atoms): 5 s on one shared H100.", "rev-vdW-DF2 relaxation of a slab, 4 runs (96 to 98 atoms): 43 to 319 s each on 16 vCPUs (AMD EPYC, Intel Xeon).", "rev-vdW-DF2 single point on a slab, with a search for lower electronic states, 3 runs (96 to 98 atoms): 43 to 395 s each on 16 vCPUs (AMD EPYC).", "r²SCAN+rVV10 single point on a slab, with a search for lower electronic states, 2 runs (96 to 98 atoms): 157 to 204 s each on 16 vCPUs (AMD EPYC).", "optB88-vdW single point on a slab, with a search for lower electronic states, 2 runs (96 to 98 atoms): 44 to 54 s each on 16 vCPUs (AMD EPYC).", "RPBE single point on a slab, with a search for lower electronic states, 2 runs (96 to 98 atoms): 23 to 36 s each on 16 vCPUs (AMD EPYC).", "rev-vdW-DF2 force constants of an adsorbate by finite differences in the DFT code (98 atoms): 348 s on 16 vCPUs (AMD EPYC)."]}